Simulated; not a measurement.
{"formula": "Na2GaAlSe4", "space_group": "I-4", "property": "band gap", "method": {"name": "HSE06, without phonons or spin–orbit coupling, but for the values that name the coupling", "program": "dft", "known_error": "In our tests on 150 semiconductors to which it gave 1 to 4 eV, HSE06 missed the measured gap by 0.3 eV on average, and was up to about 1 eV too narrow in ionic ones."}, "structure": {"cell": {"a": 6.64, "c": 9.307}, "sites": [["Na", "2a", 0, 0, 0], ["Na", "2c", 0, 0.5, 0.25], ["Ga", "2b", 0, 0, 0.5], ["Al", "2d", 0, 0.5, 0.75], ["Se", "8g", 0.1917, 0.2498, 0.6274]], "relaxed_in": "r²SCAN+rVV10", "starting_structure": "a calculated one from the Open Quantum Materials Database"}, "values": {"band_gap_eV": 3.23, "gap_type": "direct", "valence_top_at": "Γ", "conduction_bottom_at": "Γ", "least_direct_gap_eV": 3.23, "band_gap_with_spin_orbit_eV": 3.18}, "ground_state": {"method": "r²SCAN+rVV10", "program": "dft", "energy_above_hull_meV_per_atom": 6, "band_gap_eV": 2.81, "magnetic_order": "none"}, "notes_on_the_results": {"notes": ["The gap with spin–orbit coupling is HSE06's, less the 0.05 eV that the coupling takes from the gap in r²SCAN on this structure."]}, "run_times": {"this_property": ["HSE06 single point with band energies (8 atoms, 4×4×4 k-mesh, bands at 1 k-point): 16 s on 16 vCPUs (AMD EPYC).", "r²SCAN single point, 2 runs (8 atoms): 8 s (4×4×4 k-mesh) and 13 s (192 k-points) on 4 vCPUs (Intel Xeon).", "r²SCAN single point with band energies, 2 runs (8 atoms, 4×4×4 k-mesh): 6 s (bands at 3 k-points) and 18 s (bands at 75 k-points) on 4 vCPUs (Intel Xeon).", "r²SCAN+SOC single point with band energies (8 atoms, 4×4×4 k-mesh, with a search for the band edges over many further k-points): 12 s on 16 vCPUs (AMD EPYC).", "Together these used 10 vCPU-minutes.", "Of these, the runs added for a study of the band edges with spin–orbit coupling (methods run: r²SCAN, r²SCAN+SOC) used 6.2 vCPU-minutes.", "A calculation may also rest on runs that weren't added for it."]}}